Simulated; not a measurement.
{"subject": "A step of wet etching: the Sn–O bond of SnF₃–OSi(OH)₃, attacked in water by HF, with 3 further water molecules", "context": "The cluster is a free molecule that stands for one site of a silicate of Sn, with no lattice to hold it. A metal starts with at most four neighbours here, fewer than it has in many solids, and so may react far more easily than its film. Its levels include its uptake of water, which is taken to be fast, so they aren't like for like with a nonmetal's. It can take up only the case's own few waters, which it shares with any second metal, so it may still have too few. The etchant is met in dilute HF. Clusters and etchants are crossed systematically, so this needn't be a workable etch, and one step's rate isn't a film's etch rate.", "cluster_smiles": "O[Si](O)(O)[O:2][Sn:1]([F])([F])[F]", "etchant_smiles": "[FH:3]", "numbered_atoms": "1 is the centre, 2 leaves it, and 3 or an atom like it attacks. Protons on N, O, S and halogens are free to move, so the names are of the starting forms.", "total_charge": 0, "method": {"search": "A learned potential (OrbMol-v2), with a correction for the solvent that we fitted to DFT, searched at random for the complexes, intermediates and saddles, with protons passing directly or by way of the other molecules. It kept only paths on which the named etchant breaks the named bond, though a water may bind the centre too, and which leave the cluster's other bonds whole. So an attack by another of the molecules, on another bond or on a capping group may be faster. It also left out structures with a further bridge to a metal, which can be much lower. Most of that search ran on a quicker network that we taught to copy the potential, which then refined the lowest. A second search tried more of the waters on each metal, and other ways of sharing them and their protons, at the minima and saddles of the likelier paths, and a third did so again at those that then seemed to decide the barrier. DFT converged those that seemed clearly lower, and ωB97M-V chose among them. B3LYP-D4 binds each of a metal's ligands about 10 kJ/mol more weakly than ωB97M-V. That, and its liking for H₃O⁺, were then allowed for in choosing those forms, the paths and the side wells. All structures are closed shells, so no path by way of radicals, or of the solid's own electrons and holes, was searched.", "structures_and_vibrations": "B3LYP-D4 in PySCF, in a C-PCM continuum of water with SMD's radii (but at least 2 Å for metals), then converged the lowest candidates, followed each saddle downhill to both its ends by relaxations in short steps, and gave the vibrations, by differences of its forces. Its basis is def2-SVP on H to F, and def2-TZVP on heavier atoms without the main groups' f functions, with diffuse functions on N, chalcogens and halogens. Every structure, vibration and energy here is from DFT or beyond. ", "energies": "Final energies are single points by PySCF, in the def2-TZVPD basis with density fitting, in SMD's continuum of water at 25 °C, with SMD18's radii for Br and I and at least 2 Å for each metal. Elements past Kr have def2's scalar-relativistic core potentials, and there is no other relativity, no spin–orbit coupling and no counterpoise correction. The second continuum is C-PCM, with 1.2 times the van der Waals radii (1.32 Å for H, and at least 2.4 Å for metals) and no surface tensions. The values in a vacuum are on the same structures. There most ions with two or more negative charges don't bind their last electrons, which only the basis holds in. CCSD(T) is a composite estimate of its basis limit in a vacuum, with ωB97M-V's solvation energy added: Hartree–Fock in quadruple zeta, MP2's correlation extrapolated from triple and quadruple zeta (both by PySCF), and Psi4's DLPNO-CCSD(T) less its local MP2 in triple zeta, with its normal cut-offs, but for a tight one on pairs and looser ones on triples. The bases are jun-cc-pV(n+d)Z for H, B to F and Al to Cl, cc-pwCVnZ for the d block, and aug-cc-pwCVnZ less its highest diffuse shell for the heavier p block, with core potentials from Cu on. The d block's outer cores and the heavier p block's d shells are correlated, and other cores are frozen. On 14 small reactions of ours, the local approximation was 0.014 eV (0.6% of their mean size) from canonical CCSD(T) on average, and at most 0.04 eV (3%), and bound every complex a little too weakly.", "charges_and_bond_orders": "Charges, Wiberg's bond orders (both in intrinsic atomic orbitals) and frontier levels are ωB97M-V's in SMD. Atoms are numbered by their lines in that point's own structure, and angles are in degrees.", "free_energies": "A free energy adds to each method's energy the zero-point and thermal terms of a rigid rotor and harmonic oscillator, with Grimme's free-rotor entropy for soft modes, at 1 mol/L. Each state is the lowest arrangement that was found for it, with no symmetry number or entropy of conformers, so values are for one bond. Changes of conformer and of hydrogen bonds, the moves of protons away from an intermediate's centre or within the reactants' and products' complexes, and a metal's uptake of water are all taken to be fast.", "barriers_and_rates": "The barrier is the largest rise in free energy along the path, from the separate reactants, their complex, or any intermediate that is reached before that rise's top. B3LYP-D4, with estimated thermal terms, judges which minima off the path are so reached. But where such a minimum seemed deep enough to raise the barrier, and its way in lay within about 30 kJ/mol of that top, ωB97M-V at 25 °C settles it for all methods. Every method's barrier is along the path that is lowest by ωB97M-V, which needn't be its own lowest. Rates are Eyring's, with no tunnelling or recrossing. The continuum is that of pure water at 25 °C at every temperature, which is a rough stand-in for a hot or concentrated bath, and its own entropy is counted in the energy. Bringing molecules together costs a gas's entropy here, so a barrier from the separate reactants probably grows too fast with temperature, by roughly 15 kJ/mol in 100 K, and these rates give no reliable activation energy."}, "known_errors": "These calculations missed their check against measurements, in every method. On 31 measured rates of molecules in water, ωB97M-V's barriers are 13 kJ/mol (17%) off on average, which is over a hundredfold in rate. It orders 49 of 53 clearly different pairs of molecules' rates rightly, but its differences are about as far off as the measured ones are large. Against 19 etch rates of Si, Ge and their compounds, each taken as one site's barrier, it's 27 kJ/mol (30%) off, and orders only 16 of 21 clear pairs rightly, so it doesn't predict selectivities. Its 22 activation energies are 30 kJ/mol (51%) too low on average. No molecule tested an oxidation, fluoride's attack on Si, or any bond of Si or Ge but Si–O, and nothing tested HfO₂, ZrO₂, a low-k film or any III–V compound but AlN. For metals, ωB97M-V's barriers are 15 kJ/mol (29%) too low on average for eight exchanges on dissolved Al and Ga. Against nine etch rates of metals' oxides they are 44 (54%) too low, and order only 8 of 14 clear pairs rightly. In our own tests, three new searches in place of the one, with an earlier and less thorough way of following them up, moved 102 barriers by 4 kJ/mol (6%) on average, 13 of them by over 10, and by at most 26. Converging and vibrating the structures again in a triple-zeta basis on every atom moved 21 smaller cases' barriers by 1.2 kJ/mol (1.4%) on average, and by at most 4. The forces leave out the grid's response. Adding it, on a finer grid, moved 34 structures' free energies by 0.3 kJ/mol on average (0.4% of a typical barrier), and by at most 3.", "separate_reactants": {"about": "The zero of every level is the cluster alone at 1 mol/L, and the etchant together with its waters at 1 mol/L, each in the continuum. Its metal has taken up no more water there, so the other levels include any that it then binds.", "cluster": {"centre": "Sn6", "centre's_charge": 2.27, "centre's_neighbours": [{"atoms": "Sn6–O5", "group": "O(Si), which leaves", "length_ang": 1.927, "bond_order": 0.73, "charge": -1.01, "hydrogen_bonds_accepted": 0}, {"atoms": "Sn6–F7", "group": "F", "length_ang": 1.927, "bond_order": 0.61, "charge": -0.6, "hydrogen_bonds_accepted": 0, "angle_from_the_leaving_atom": 110}, {"atoms": "Sn6–F8", "group": "F", "length_ang": 1.931, "bond_order": 0.6, "charge": -0.6, "hydrogen_bonds_accepted": 0, "angle_from_the_leaving_atom": 113}, {"atoms": "Sn6–F9", "group": "F", "length_ang": 1.93, "bond_order": 0.6, "charge": -0.6, "hydrogen_bonds_accepted": 0, "angle_from_the_leaving_atom": 115}], "highest_filled_eV": -11.766, "lowest_empty_eV": -1.07}, "etchant_with_its_waters": {"molecules": "HF + 3 H₂O", "highest_filled_eV": -11.694}}, "mechanism": "binding first: the metal takes a new group, beside its waters or in place of one, and the bond breaks afterwards", "lowest_path_found": [{"point": "the reactants' complex", "molecules": "SiSnH₇O₆F₃ + F⁻ + H₃O⁺", "free_energy_at_25_C_kJ_per_mol": {"ωB97M-V": -106.2, "PBE0-D3(BJ)": -99.4, "r²SCAN-D4": -119.1, "LC-ωPBE-D3(BJ)": -104.1, "ωB97M-V in C-PCM": -109.8}, "energy_without_thermal_terms_by_ωB97M-V_kJ_per_mol": -175.0, "centre": "Sn6", "centre's_charge": 2.11, "centre's_neighbours": [{"atoms": "Sn6–O5", "group": "O(Si), which leaves", "length_ang": 2.002, "bond_order": 0.55, "charge": -1.04, "hydrogen_bonds_accepted": 0}, {"atoms": "Sn6–F7", "group": "F", "length_ang": 1.98, "bond_order": 0.51, "charge": -0.65, "hydrogen_bonds_accepted": 0, "angle_from_the_leaving_atom": 178}, {"atoms": "Sn6–F8", "group": "F", "length_ang": 1.98, "bond_order": 0.5, "charge": -0.66, "hydrogen_bonds_accepted": 0, "angle_from_the_leaving_atom": 92}, {"atoms": "Sn6–F9", "group": "F", "length_ang": 2.022, "bond_order": 0.43, "charge": -0.63, "hydrogen_bonds_accepted": 1, "angle_from_the_leaving_atom": 92}, {"atoms": "Sn6–O11", "group": "OH₂", "length_ang": 2.121, "bond_order": 0.41, "charge": -0.72, "hydrogen_bonds_accepted": 0, "angle_from_the_leaving_atom": 90}, {"atoms": "Sn6–O12", "group": "OH₂", "length_ang": 2.178, "bond_order": 0.36, "charge": -0.7, "hydrogen_bonds_accepted": 0, "angle_from_the_leaving_atom": 89}]}, {"point": "saddle 1", "what": "Between the two ends of its descents, Sn6–F10 forms.", "unstable_mode_per_cm": "107i", "that_mode_mostly_changes": ["Sn6–F10"], "free_energy_at_25_C_kJ_per_mol": {"ωB97M-V": -63.9, "PBE0-D3(BJ)": -45.5, "r²SCAN-D4": -72.4, "LC-ωPBE-D3(BJ)": -52.4, "ωB97M-V in C-PCM": -72.4}, "energy_without_thermal_terms_by_ωB97M-V_kJ_per_mol": -133.9, "centre": "Sn6", "centre's_charge": 2.09, "centre's_neighbours": [{"atoms": "Sn6–O5", "group": "O(Si), which leaves", "length_ang": 1.999, "bond_order": 0.56, "charge": -1.04, "hydrogen_bonds_accepted": 0}, {"atoms": "Sn6–F7", "group": "F", "length_ang": 2.005, "bond_order": 0.46, "charge": -0.68, "hydrogen_bonds_accepted": 0, "angle_from_the_leaving_atom": 95}, {"atoms": "Sn6–F8", "group": "F", "length_ang": 1.974, "bond_order": 0.52, "charge": -0.64, "hydrogen_bonds_accepted": 0, "angle_from_the_leaving_atom": 170}, {"atoms": "Sn6–F9", "group": "F", "length_ang": 1.998, "bond_order": 0.47, "charge": -0.66, "hydrogen_bonds_accepted": 0, "angle_from_the_leaving_atom": 91}, {"atoms": "Sn6–F10", "group": "FH", "length_ang": 2.586, "bond_order": 0.13, "charge": -0.56, "hydrogen_bonds_accepted": 0, "angle_from_the_leaving_atom": 84}, {"atoms": "Sn6–O11", "group": "OH₂", "length_ang": 2.259, "bond_order": 0.3, "charge": -0.71, "hydrogen_bonds_accepted": 0, "angle_from_the_leaving_atom": 92}, {"atoms": "Sn6–O12", "group": "OH₂", "length_ang": 2.224, "bond_order": 0.32, "charge": -0.69, "hydrogen_bonds_accepted": 0, "angle_from_the_leaving_atom": 85}]}, {"point": "intermediate 1", "what": "an intermediate with the bond whole, and a new group other than water on the metal", "molecules": "SiSnH₅O₅F₄⁻ + H₃O⁺ + H₂O", "free_energy_at_25_C_kJ_per_mol": {"ωB97M-V": -121.6, "PBE0-D3(BJ)": -111.7, "r²SCAN-D4": -132.3, "LC-ωPBE-D3(BJ)": -116.7, "ωB97M-V in C-PCM": -125.3}, "energy_without_thermal_terms_by_ωB97M-V_kJ_per_mol": -199.1, "centre": "Sn6", "centre's_charge": 2.12, "centre's_neighbours": [{"atoms": "Sn6–O5", "group": "O(Si), which leaves", "length_ang": 2.008, "bond_order": 0.54, "charge": -1.05, "hydrogen_bonds_accepted": 0}, {"atoms": "Sn6–F7", "group": "F", "length_ang": 1.982, "bond_order": 0.5, "charge": -0.66, "hydrogen_bonds_accepted": 0, "angle_from_the_leaving_atom": 175}, {"atoms": "Sn6–F8", "group": "F", "length_ang": 1.984, "bond_order": 0.49, "charge": -0.67, "hydrogen_bonds_accepted": 0, "angle_from_the_leaving_atom": 92}, {"atoms": "Sn6–F9", "group": "F", "length_ang": 2.004, "bond_order": 0.46, "charge": -0.63, "hydrogen_bonds_accepted": 1, "angle_from_the_leaving_atom": 92}, {"atoms": "Sn6–F10", "group": "F", "length_ang": 2.035, "bond_order": 0.41, "charge": -0.62, "hydrogen_bonds_accepted": 1, "angle_from_the_leaving_atom": 91}, {"atoms": "Sn6–O12", "group": "OH₂", "length_ang": 2.188, "bond_order": 0.34, "charge": -0.71, "hydrogen_bonds_accepted": 0, "angle_from_the_leaving_atom": 88}]}, {"point": "saddle 2", "what": "Between the two ends of its descents, H23 moves from O13 to O5.", "unstable_mode_per_cm": "300i", "that_mode_mostly_changes": ["O13–H23", "O5–H23"], "free_energy_at_25_C_kJ_per_mol": {"ωB97M-V": -116.4, "PBE0-D3(BJ)": -106.8, "r²SCAN-D4": -129.7, "LC-ωPBE-D3(BJ)": -111.7, "ωB97M-V in C-PCM": -117.9}, "energy_without_thermal_terms_by_ωB97M-V_kJ_per_mol": -185.3, "centre": "Sn6", "centre's_charge": 2.13, "centre's_neighbours": [{"atoms": "Sn6–O5", "group": "OH(Si), which leaves", "length_ang": 2.12, "bond_order": 0.39, "charge": -0.92, "hydrogen_bonds_accepted": 0}, {"atoms": "Sn6–F7", "group": "F", "length_ang": 2.0, "bond_order": 0.46, "charge": -0.64, "hydrogen_bonds_accepted": 1, "angle_from_the_leaving_atom": 87}, {"atoms": "Sn6–F8", "group": "F", "length_ang": 1.988, "bond_order": 0.48, "charge": -0.66, "hydrogen_bonds_accepted": 0, "angle_from_the_leaving_atom": 87}, {"atoms": "Sn6–F9", "group": "F", "length_ang": 1.976, "bond_order": 0.51, "charge": -0.66, "hydrogen_bonds_accepted": 0, "angle_from_the_leaving_atom": 91}, {"atoms": "Sn6–F10", "group": "F", "length_ang": 1.977, "bond_order": 0.51, "charge": -0.66, "hydrogen_bonds_accepted": 0, "angle_from_the_leaving_atom": 174}, {"atoms": "Sn6–O11", "group": "OH₂", "length_ang": 2.148, "bond_order": 0.38, "charge": -0.71, "hydrogen_bonds_accepted": 0, "angle_from_the_leaving_atom": 87}], "other_changing_bonds": [{"atoms": "O5–H23", "length_ang": 1.156, "bond_order": 0.47}, {"atoms": "O13–H23", "length_ang": 1.272, "bond_order": 0.36}]}, {"point": "intermediate 2", "what": "an intermediate with the bond whole, and a new group other than water on the metal", "molecules": "SiSnH₆O₅F₄ + 2 H₂O", "free_energy_at_25_C_kJ_per_mol": {"ωB97M-V": -126.3, "PBE0-D3(BJ)": -115.7, "r²SCAN-D4": -137.4, "LC-ωPBE-D3(BJ)": -122.7, "ωB97M-V in C-PCM": -127.4}, "energy_without_thermal_terms_by_ωB97M-V_kJ_per_mol": -189.0, "centre": "Sn6", "centre's_charge": 2.14, "centre's_neighbours": [{"atoms": "Sn6–O5", "group": "OH(Si), which leaves", "length_ang": 2.123, "bond_order": 0.39, "charge": -0.91, "hydrogen_bonds_accepted": 0}, {"atoms": "Sn6–F7", "group": "F", "length_ang": 1.975, "bond_order": 0.52, "charge": -0.65, "hydrogen_bonds_accepted": 0, "angle_from_the_leaving_atom": 177}, {"atoms": "Sn6–F8", "group": "F", "length_ang": 1.972, "bond_order": 0.51, "charge": -0.66, "hydrogen_bonds_accepted": 0, "angle_from_the_leaving_atom": 90}, {"atoms": "Sn6–F9", "group": "F", "length_ang": 2.002, "bond_order": 0.47, "charge": -0.64, "hydrogen_bonds_accepted": 1, "angle_from_the_leaving_atom": 87}, {"atoms": "Sn6–F10", "group": "F", "length_ang": 1.994, "bond_order": 0.47, "charge": -0.65, "hydrogen_bonds_accepted": 0, "angle_from_the_leaving_atom": 85}, {"atoms": "Sn6–O11", "group": "OH₂", "length_ang": 2.14, "bond_order": 0.38, "charge": -0.71, "hydrogen_bonds_accepted": 0, "angle_from_the_leaving_atom": 90}], "imaginary_modes_counted_as_real_per_cm": ["26i"]}, {"point": "saddle 3", "what": "Between the two ends of its descents, Sn6–O5 breaks.", "unstable_mode_per_cm": "58i", "that_mode_mostly_changes": ["O5–Sn6"], "free_energy_at_25_C_kJ_per_mol": {"ωB97M-V": -75.5, "PBE0-D3(BJ)": -55.3, "r²SCAN-D4": -82.3, "LC-ωPBE-D3(BJ)": -63.6, "ωB97M-V in C-PCM": -81.9}, "energy_without_thermal_terms_by_ωB97M-V_kJ_per_mol": -148.5, "centre": "Sn6", "centre's_charge": 2.12, "centre's_neighbours": [{"atoms": "Sn6–O5", "group": "OH(Si), which leaves", "length_ang": 2.791, "bond_order": 0.1, "charge": -0.88, "hydrogen_bonds_accepted": 0}, {"atoms": "Sn6–F7", "group": "F", "length_ang": 2.012, "bond_order": 0.45, "charge": -0.63, "hydrogen_bonds_accepted": 1, "angle_from_the_leaving_atom": 67}, {"atoms": "Sn6–F8", "group": "F", "length_ang": 1.968, "bond_order": 0.52, "charge": -0.64, "hydrogen_bonds_accepted": 0, "angle_from_the_leaving_atom": 85}, {"atoms": "Sn6–F9", "group": "F", "length_ang": 1.999, "bond_order": 0.47, "charge": -0.67, "hydrogen_bonds_accepted": 0, "angle_from_the_leaving_atom": 143}, {"atoms": "Sn6–F10", "group": "F", "length_ang": 1.967, "bond_order": 0.52, "charge": -0.65, "hydrogen_bonds_accepted": 0, "angle_from_the_leaving_atom": 84}, {"atoms": "Sn6–O12", "group": "OH₂", "length_ang": 2.161, "bond_order": 0.38, "charge": -0.71, "hydrogen_bonds_accepted": 0, "angle_from_the_leaving_atom": 63}, {"atoms": "Sn6–O13", "group": "OH₂", "length_ang": 2.234, "bond_order": 0.31, "charge": -0.69, "hydrogen_bonds_accepted": 0, "angle_from_the_leaving_atom": 142}]}, {"point": "the products' complex", "molecules": "SnH₄O₂F₄ + SiH₄O₄ + H₂O", "free_energy_at_25_C_kJ_per_mol": {"ωB97M-V": -125.1, "PBE0-D3(BJ)": -115.3, "r²SCAN-D4": -133.9, "LC-ωPBE-D3(BJ)": -121.5, "ωB97M-V in C-PCM": -128.4}, "energy_without_thermal_terms_by_ωB97M-V_kJ_per_mol": -194.9, "centre": "Sn6", "centre's_charge": 2.15, "centre's_neighbours": [{"atoms": "Sn6–O5", "group": "OH(Si), which leaves", "length_ang": 4.204, "bond_order": 0, "charge": -0.93, "hydrogen_bonds_accepted": 0}, {"atoms": "Sn6–F7", "group": "F", "length_ang": 1.978, "bond_order": 0.51, "charge": -0.66, "hydrogen_bonds_accepted": 0}, {"atoms": "Sn6–F8", "group": "F", "length_ang": 1.978, "bond_order": 0.5, "charge": -0.66, "hydrogen_bonds_accepted": 0}, {"atoms": "Sn6–F9", "group": "F", "length_ang": 1.978, "bond_order": 0.51, "charge": -0.66, "hydrogen_bonds_accepted": 0}, {"atoms": "Sn6–F10", "group": "F", "length_ang": 2.003, "bond_order": 0.45, "charge": -0.63, "hydrogen_bonds_accepted": 1}, {"atoms": "Sn6–O11", "group": "OH₂", "length_ang": 2.118, "bond_order": 0.4, "charge": -0.73, "hydrogen_bonds_accepted": 0}, {"atoms": "Sn6–O12", "group": "OH₂", "length_ang": 2.151, "bond_order": 0.37, "charge": -0.71, "hydrogen_bonds_accepted": 0}]}], "barrier": {"at_25_C_kJ_per_mol": {"ωB97M-V": 50.8, "PBE0-D3(BJ)": 60.4, "r²SCAN-D4": 55.1, "LC-ωPBE-D3(BJ)": 59.1, "ωB97M-V in C-PCM": 45.5}, "range_over_the_methods_kJ_per_mol": 14.9, "that_range_as_percent_of_ωB97M-V's_barrier": 29, "by_ωB97M-V_it_runs": "from intermediate 2 to saddle 3", "its_parts_by_ωB97M-V_kJ_per_mol": {"energy_in_a_vacuum": -36.1, "the_continuum": 76.6, "zero_point_energy": 6.4, "thermal_enthalpy": -2.2, "minus_T_times_entropy": 6.1}, "the_same_rise_by_the_structures'_B3LYP-D4_kJ_per_mol": 61.2}, "rates": [{"celsius": 25, "barrier_by_ωB97M-V_kJ_per_mol": 50.8, "log10_of_the_rate_per_second_with_1_mol_per_L_of_etchant": {"ωB97M-V": 3.9, "PBE0-D3(BJ)": 2.2, "r²SCAN-D4": 3.1, "LC-ωPBE-D3(BJ)": 2.4, "ωB97M-V in C-PCM": 4.8}}, {"celsius": 80, "barrier_by_ωB97M-V_kJ_per_mol": 51.5, "log10_of_the_rate_per_second_with_1_mol_per_L_of_etchant": {"ωB97M-V": 5.3, "PBE0-D3(BJ)": 3.8, "r²SCAN-D4": 4.6, "LC-ωPBE-D3(BJ)": 4.0, "ωB97M-V in C-PCM": 6.0}}], "net_reaction": {"about": "That bond's reaction with the neutral reagent, between separate molecules in the continuum with no explicit water, each at 1 mol/L but for water, which is pure. Against eight measured equilibria, ωB97M-V's net reactions are 28 kJ/mol (109%) too favourable for the four in which HF replaces a borate's OH, and 6 (47%) off on average for the rest. Against the NBS tables (Wagman et al., J. Phys. Chem. Ref. Data 11, Suppl. 2, 1982), ωB97M-V in SMD hydrates a lone HF 14 kJ/mol (43%) too weakly, and a water 4 kJ/mol (16%) too strongly, which by itself makes the side with HF too high.", "smiles": "F + O[Si](O)(O)[O][Sn]([F])([F])[F] >> O[Si](O)(O)O + [F][Sn]([F])([F])[F]", "free_energy_at_25_C_kJ_per_mol": {"ωB97M-V": -12.9, "PBE0-D3(BJ)": -12.0, "r²SCAN-D4": -16.4, "LC-ωPBE-D3(BJ)": -12.3, "CCSD(T)": -9.1, "ωB97M-V in C-PCM": -2.1}, "energy_without_thermal_terms_by_ωB97M-V_kJ_per_mol": -1.9}, "starts_in_the_search": 9710, "series": ["MF₃–OSi(OH)₃, in which what changes is the element M", "SnF₃–OSi(OH)₃ with each etchant"], "structures_ang": {"the separate cluster": ["O 0.607 0.539 -1.526", "Si -0.114 1.095 -0.174", "O 0.739 2.201 0.667", "O -1.532 1.784 -0.575", "O -0.322 -0.248 0.753", "Sn -0.023 -2.138 0.524", "F -0.833 -3.117 1.972", "F 1.844 -2.628 0.525", "F -0.765 -2.884 -1.095", "H 0.845 1.141 -2.247", "H 1.567 1.939 1.098", "H -2.012 2.315 0.078"], "the reactants' complex": ["O 1.450 -0.795 1.797", "Si 1.837 0.130 0.491", "O 3.362 -0.288 0.089", "O 1.721 1.748 0.812", "O 0.737 -0.152 -0.639", "Sn -0.980 0.635 -1.303", "F -2.663 1.477 -1.918", "F -0.237 0.865 -3.124", "F -1.817 0.516 0.534", "F -1.340 -3.043 -0.062", "O -1.663 -1.311 -1.797", "O -0.241 2.609 -0.754", "O -1.084 -1.647 1.821", "H 2.067 -0.908 2.536", "H 3.841 0.236 -0.570", "H 2.302 2.192 1.448", "H -1.189 -2.363 0.943", "H -1.544 -2.055 -1.086", "H -2.571 -1.368 -2.143", "H -0.898 3.226 -0.385", "H 0.504 2.530 -0.093", "H -1.480 -0.801 1.481", "H -0.115 -1.434 1.923"], "saddle 1": ["O 2.966 -1.386 0.502", "Si 1.347 -1.166 0.526", "O 0.965 -0.899 2.105", "O 0.558 -2.479 -0.090", "O 0.859 0.099 -0.333", "Sn -0.850 0.580 -1.252", "F -0.075 0.597 -3.102", "F -2.529 1.348 -1.951", "F -1.927 -0.283 0.192", "F -1.177 2.185 0.749", "O -1.146 -1.538 -1.980", "O 0.025 2.618 -1.414", "O -0.504 1.233 2.804", "H 3.388 -1.682 -0.319", "H 1.367 -1.432 2.809", "H 0.706 -3.367 0.269", "H -0.885 1.740 1.694", "H -0.751 -1.657 -2.862", "H -0.638 -2.133 -1.371", "H -0.198 3.100 -2.230", "H -0.260 3.171 -0.662", "H 0.035 0.419 2.607", "H -1.277 0.930 3.308"], "intermediate 1": ["O -0.728 1.816 1.185", "Si 0.497 0.791 1.597", "O -0.011 -0.401 2.622", "O 1.635 1.732 2.290", "O 0.954 0.040 0.261", "Sn 0.602 -1.655 -0.756", "F 0.161 -3.388 -1.610", "F 2.475 -2.262 -0.509", "F 1.012 -0.781 -2.511", "F -1.363 -1.171 -0.959", "O -1.780 1.347 -1.175", "O 0.081 -2.606 1.144", "O 0.093 1.736 -2.803", "H -1.060 2.486 1.803", "H -0.293 -0.220 3.531", "H 2.418 1.320 2.687", "H -1.758 0.343 -1.123", "H -1.033 1.584 -1.876", "H -1.448 1.652 -0.274", "H -0.707 -3.179 1.134", "H -0.050 -1.929 1.866", "H -0.198 1.904 -3.713", "H 0.500 0.838 -2.810"], "saddle 2": ["O -0.784 -0.595 -2.097", "Si -0.081 -1.650 -1.061", "O -1.088 -2.738 -0.399", "O 1.096 -2.412 -1.879", "O 0.523 -0.664 0.129", "Sn -0.188 -0.150 2.058", "F -1.877 -1.117 1.597", "F 1.492 0.887 2.288", "F 0.599 -1.788 2.834", "F -0.939 0.483 3.774", "O -1.072 1.579 1.140", "O -0.360 2.033 -1.318", "O 2.063 1.096 -0.513", "H -1.158 -0.898 -2.939", "H -1.630 -2.403 0.345", "H 1.563 -3.160 -1.474", "H 1.399 1.724 -0.889", "H -0.997 2.401 1.656", "H -0.805 1.797 0.181", "H -0.772 2.772 -1.792", "H -0.616 1.208 -1.791", "H 2.326 1.472 0.348", "H 1.304 0.124 -0.196"], "intermediate 2": ["O -1.841 1.084 2.597", "Si -1.932 0.003 1.384", "O -1.922 -1.547 1.886", "O -3.318 0.138 0.551", "O -0.620 0.285 0.389", "Sn 1.401 0.411 1.027", "F 3.265 0.462 1.679", "F 1.755 1.725 -0.400", "F 0.792 1.795 2.340", "F 0.907 -1.038 2.305", "O 1.928 -1.124 -0.368", "O -0.961 0.352 -2.024", "O 1.431 -0.600 -2.879", "H -0.977 1.532 2.715", "H -1.069 -1.855 2.237", "H -3.652 1.017 0.315", "H -0.775 0.329 -0.714", "H 1.757 -0.945 -1.351", "H 1.576 -2.009 -0.167", "H -1.109 1.264 -2.325", "H -0.116 0.053 -2.449", "H 2.053 0.035 -3.271", "H 1.425 -1.366 -3.479"], "saddle 3": ["O -3.691 0.451 -0.882", "Si -2.292 0.311 -0.058", "O -2.075 1.566 0.950", "O -2.359 -1.149 0.687", "O -0.944 0.275 -1.000", "Sn 1.658 0.593 -0.043", "F 0.453 2.143 0.396", "F 0.984 -0.261 1.596", "F 3.453 -0.285 0.027", "F 1.992 1.421 -1.796", "O -0.361 -2.914 -0.010", "O 1.238 -1.241 -1.107", "O 2.945 2.027 1.089", "H 0.035 -3.315 0.780", "H -1.164 1.937 0.928", "H -3.178 -1.458 1.104", "H 2.665 2.959 1.064", "H 2.075 -1.707 -1.282", "H -1.115 -2.372 0.322", "H 3.893 2.003 0.873", "H -3.928 1.307 -1.271", "H 0.611 -1.920 -0.645", "H -0.893 -0.371 -1.722"], "the products' complex": ["O 0.681 -1.459 1.016", "Si 1.357 -1.808 -0.447", "O 2.068 -3.269 -0.519", "O 2.545 -0.695 -0.652", "O 0.153 -1.731 -1.527", "Sn -2.186 1.275 0.253", "F -3.903 0.471 -0.309", "F -2.955 1.978 1.935", "F -2.476 2.983 -0.700", "F -1.238 0.519 -1.342", "O -0.283 1.866 0.972", "O -1.758 -0.553 1.305", "O 1.747 1.952 -0.527", "H 1.238 -1.339 1.802", "H 1.524 -4.071 -0.547", "H 3.219 -0.832 -1.336", "H 2.095 1.034 -0.616", "H -0.419 -0.928 -1.517", "H -0.274 2.672 1.518", "H -0.820 -0.914 1.221", "H -2.367 -1.289 1.120", "H 0.532 1.908 0.324", "H 1.519 2.231 -1.428"]}, "run_times": ["search by a learned potential (OrbMol-v2) plus a model of solvation, 7 runs (11 to 23 atoms): 112 to 1,607 s each on 16 vCPUs (AMD EPYC, Intel Xeon).", "convergence of saddles, with the descents to their ends, by B3LYP-D4 in C-PCM water, in PySCF, 11 runs (23 atoms): 391 to 2,084 s each on 8 vCPUs (AMD EPYC, Intel Xeon).", "relaxation of the lowest candidates by B3LYP-D4 in C-PCM water, in PySCF, 9 runs (12 to 23 atoms): 111 to 669 s each on 8 vCPUs (AMD EPYC, Intel Xeon).", "vibrations by B3LYP-D4 in C-PCM water, in PySCF, 8 runs (12 to 23 atoms): 131 to 1,570 s each on 16 vCPUs (AMD EPYC, Intel Xeon).", "def2-TZVPD single points in PySCF, in four functionals in SMD water, and in ωB97M-V also in C-PCM and a vacuum, 13 runs (23 atoms): 400 to 915 s each on 8 vCPUs (AMD EPYC, Intel Xeon).", "relaxation of the lowest candidates by B3LYP-D4 in C-PCM water, in PySCF, 8 runs (2 to 11 atoms): 12 to 117 s each on 4 vCPUs (AMD EPYC, Intel Xeon).", "vibrations by B3LYP-D4 in C-PCM water, in PySCF, 5 runs (2 to 11 atoms): 7 to 113 s each on 4 vCPUs (AMD EPYC, Intel Xeon).", "def2-TZVPD single points in PySCF, in four functionals in SMD water, and in ωB97M-V also in C-PCM and a vacuum, 6 runs (2 to 12 atoms): 11 to 250 s each on 4 vCPUs (AMD EPYC, Intel Xeon).", "search by a learned potential (OrbMol-v2) plus a model of solvation, 3 runs (2 to 9 atoms): 11 to 208 s each on 4 vCPUs (AMD EPYC)."]}